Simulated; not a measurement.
{"formula": "Na2Li2B2O5", "space_group": "Cmcm", "property": "orbital make-up of the electronic states", "method": {"name": "r²SCAN, with Löwdin's projections of the states", "program": "our DFT code", "known_error": "In our tests on 61 crystals, our DFT code and VASP agreed within 0.05 eV on a centre and 1 point on a share nine times in ten, but another choice of orbitals often changes a share by 10 to 60% of itself, and typically moves a centre by 0.1 eV, or by 0.3 for an early metal's d and 0.7 for a metal's p."}, "notes": ["Our DFT code projects the states on free atoms' orbitals, made orthogonal by Löwdin's method, and our own script averages over energy, so counts and shares are approximate.", "A shell's centre is the mean energy of the middle 80% of its filled states, over all its element's atoms, and its marks are the means around their 10% and 90% points. Its count includes its share of the bonds, so a formally empty shell has one too.", "What a shell has below the lowest energy that is counted, as in the 2s bands of N, O and F, is left out, so its count can be short.", "Energies are from the valence-band top, and states are counted down to −12 eV. A shell may have gaps between its marks, so its centre is a mean and needn't be a level. Weight in a distant band can pull a mark far out, and the centre too.", "The shares of the highest filled and the lowest empty state are means over any states that are degenerate with them. Those within 0.3 eV can differ, since a flatter band nearby can outweigh that state.", "The remaining notes are on the crystal's structure and ground state.", "The gap in r²SCAN is typically 20 to 30% too narrow, by our tests."], "caution": "Some of these results are doubtful; see the notes after them.", "structure": {"cell": {"a": 3.275, "b": 9.978, "c": 13.365}, "sites": [["Na", "4a", 0, 0, 0], ["Na", "4c", 0, 0.1235, 0.25], ["Li", "8f", 0, 0.2899, 0.5688], ["B", "8f", 0, 0.4105, 0.1523], ["O", "4c", 0, 0.3552, 0.25], ["O", "8f", 0, 0.3179, 0.0764], ["O", "8f", 0, 0.4561, 0.6355]], "relaxed_in": "r²SCAN", "starting_structure": "a measured one from the Crystallography Open Database"}, "values": {"filled_shells": {"B 2p": {"electrons_per_atom": 1.1, "centre_eV": -4.24, "lower_mark_eV": -6.8, "upper_mark_eV": -2.6}, "O 2p": {"electrons_per_atom": 5.1, "centre_eV": -2.45, "lower_mark_eV": -5.5, "upper_mark_eV": -0.4}}, "shares_within_0.3_eV_of_the_valence_band_top_percent": {"O 2p": 97, "B 2p": 1, "the rest": 2}, "shares_within_0.3_eV_of_the_conduction_band_bottom_percent": {"O 2p": 2, "B 2p": 1, "the rest": 97}, "shares_of_the_highest_filled_state_percent": {"O 2p": 98, "the rest": 2}, "shares_of_the_lowest_empty_state_percent": {"B 2p": 1, "the rest": 99}}, "ground_state": {"method": "r²SCAN", "program": "our DFT code", "energy_above_hull_meV_per_atom": 0, "magnetic_order": "none"}, "notes_on_the_results": {"notes": ["The rest of the states lies in shells that aren't named, such as most elements' outer s, or in no orbital, as between the atoms. At the conduction-band bottom it is so large that the named shells are a poor description. Most metals' empty p shells aren't projected on, so their neighbours' counts and shares take in part of that weight."]}, "run_times": {"this_property": ["Our DFT code, r²SCAN single point with density of states (22 atoms, 192 k-points, 1,620-point k-mesh for the density of states): 31 s on 16 vCPUs (AMD EPYC)."]}}